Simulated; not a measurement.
{"material": "amorphous SiO₂/largely crystalline HfO₂ with an oxide layer of 50% Ga and 50% Sn, at 3.6×10¹⁴ cations/cm²", "family": "thinner and thicker dipole layers between amorphous silica and largely crystalline hafnia", "design": {"dopant": "Sn", "codopant": "Ga", "share": 50, "cations": 4}, "added_cations_1e14_per_cm2": {"Ga": 1.81, "Sn": 1.81}, "method": "Learned potentials made this structure. NEP89 quenched the two films, and PET-MAD relaxed them, and then, with every mass set to 25 u, melted the middle of the stack at 5000 K, held it at 3200 K for 4.5 ps, cooled it to 1400 K in 9 ps and then to 100 K, and relaxed it. r²SCAN at 500 eV (PAW, Γ point, dipole correction) then relaxed it for up to 12 steps, towards 0.12 eV/Å. Atoms tagged 0 stayed where the potentials put them, and those tagged 2 moved as one body. The undoped stacks' and crystalline oxides' values were calculated beforehand in the DFT code, with the same PAW files. A threshold shift is the vacuum step of a blank, which is the same stack with a layer of HfO₂, less this stack's. The blank's layer has as many cations as this one. What HSE06 adds to the blank is taken from a blank with eight. No cell was tested for whether bonds still join the silica to the hafnia.", "check_against_measurements": "At this dose the method failed its check. With La, Al and Y, mean shifts from the blank were 0.165 V off, where predicting no shift gives 0.166, though the three came out in the measured order. From the stack with no layer, which wasn't the check's zero, they were 0.05 V off. The measured values were interpolated or scaled from other doses, and the other elements and quantities are unchecked at this one. No measured shift was compared for Ga. No measured shift was compared for Sn.", "limits": "There is no silicon channel, gate metal or fixed charge, and the layer was put at the interface by hand. The potentials have no explicit long-range electrostatics. PET-MAD's energies favour large dipoles more than r²SCAN's do, so it probably exaggerates differences between layers. The slab's free faces can set its gap. The melt's height is fixed by an assumed volume for each oxide, which the added thickness mostly repeats.", "note": "This is one small glass. Its step scatters from glass to glass by 0.6 to 1.2 V, depending on the layer, so only the mean of many is a prediction. A state's shares are as the DFT code divides it among the atoms, and another division would give other shares.", "zero_of_the_shifts": "The blank only adds HfO₂ to HfO₂, which should shift nothing, yet its vacuum step lies 0.21 ± 0.05 V from that of the stack with no layer, for an unknown cause. So the zero of these shifts is unsure by about that much, and those from the blank were mostly more negative than the measured ones.", "threshold_shift_of_all_cells_V": {"mean": 0.028, "standard_error": 0.079, "cells": 119, "mean_from_the_stack_with_no_layer": 0.277}, "r2SCAN": {"vacuum_step_hafnia_less_silica_eV": -1.812, "slab_gap_eV": 3.46, "highest_filled_state_shares": {"Si": 0.0, "O": 0.94, "Hf": 0.06, "Ga": 0.0, "Sn": 0.0}, "lowest_empty_state_shares": {"Si": 0.02, "O": 0.54, "Hf": 0.15, "Ga": 0.06, "Sn": 0.23}, "threshold_shift_V": 0.552, "largest_force_left_eV_per_angstrom": 0.294, "dopants": {"Ga": {"effective_coordination_number": 3.81, "oxygen_bond_angstrom": 1.842, "share_of_its_oxygens_on_Si": 0.43, "share_of_its_oxygens_on_Hf": 0.43}, "Sn": {"effective_coordination_number": 5.08, "oxygen_bond_angstrom": 2.032, "share_of_its_oxygens_on_Si": 0.18, "share_of_its_oxygens_on_Hf": 0.82}}, "Si_O_Si_bridges": 43, "oxygens_on_one_Si": 10, "O_O_bonds": 0}, "structure_from_the_learned_potentials": {"cell_angstrom": [10.5, 10.5, 28.0], "elements": "Si O Si O O O O O O Si O O O O Si Si O Si O Si O O O O Si O Si Si O O Si O O Si Si Si O O O Si O Si O O O Si Si Si Si O O O O O O O O O O O Si Si O O Si O O Si O O O O O O O Hf Hf O O Hf O O O Hf O O Hf O Hf O O Hf O Hf O O Hf Hf O O Hf O O Hf O O O O Hf Hf Hf O O O O O Hf O Hf O O O O O O O O Hf Hf O O O Hf Hf Hf O O O O O O Hf Hf O O O O O O O Ga Sn O Ga Sn", "tags": "00010100001101010001111001111001111101100101001000011001000111011110001111212111112121212121211111221211212122221112212222211211122122121222122211111111111", "positions_angstrom": [[9.522, 5.212, 6.564], [1.116, 10.161, 7.775], [8.882, 2.516, 6.558], [1.368, 10.18, 12.31], [2.77, 6.05, 5.732], [8.815, 2.666, 13.508], [8.828, 3.955, 5.781], [6.67, 3.954, 9.131], [2.35, 8.626, 5.85], [1.227, 9.735, 6.185], [10.281, 4.556, 17.035], [7.464, 6.288, 11.673], [7.623, 1.512, 6.291], [4.48, 8.195, 10.296], [9.323, 7.994, 6.504], [3.41, 4.421, 9.299], [2.025, 3.406, 5.47], [4.542, 7.228, 9.015], [2.175, 1.933, 7.52], [2.568, 0.298, 11.419], [8.298, 0.608, 10.984], [0.8, 1.904, 9.632], [2.616, 1.914, 11.593], [5.944, 7.46, 8.196], [6.15, 8.318, 6.816], [6.28, 9.757, 11.434], [10.341, 4.881, 15.433], [9.598, 7.99, 9.581], [2.595, 0.119, 9.783], [8.635, 5.38, 7.932], [1.447, 2.0, 6.063], [8.044, 8.469, 9.855], [6.149, 1.995, 11.081], [8.935, 5.693, 11.337], [10.064, 3.605, 13.119], [1.485, 2.796, 10.821], [1.71, 0.561, 5.342], [4.295, 3.113, 9.607], [6.422, 4.294, 13.49], [3.375, 7.465, 6.3], [9.518, 6.581, 5.722], [6.885, 0.722, 11.798], [7.717, 8.217, 6.396], [4.276, 5.748, 9.643], [3.365, 7.484, 7.926], [2.111, 4.739, 6.446], [1.198, 9.515, 13.803], [8.258, 4.146, 8.907], [6.875, 0.624, 7.457], [3.033, 4.495, 7.741], [9.944, 7.774, 8.01], [6.856, 0.754, 13.453], [0.342, 3.017, 11.886], [5.924, 9.937, 6.909], [8.842, 2.826, 8.156], [10.146, 9.526, 9.909], [4.935, 7.755, 5.845], [0.576, 4.932, 6.944], [10.242, 9.147, 5.816], [9.916, 6.771, 10.581], [8.576, 10.037, 9.806], [5.818, 2.638, 9.604], [5.98, 1.523, 8.449], [0.23, 6.324, 14.918], [4.92, 8.93, 11.643], [8.888, 4.401, 10.349], [7.613, 7.791, 14.217], [1.67, 0.915, 8.673], [10.326, 1.927, 6.186], [8.086, 10.448, 8.302], [2.097, 4.19, 10.236], [3.869, 10.074, 12.047], [5.046, 3.84, 18.664], [9.588, 5.115, 12.691], [1.397, 4.8, 22.653], [4.774, 0.147, 17.249], [8.402, 6.245, 21.123], [5.287, 9.477, 15.43], [5.125, 9.03, 18.425], [10.003, 7.812, 18.466], [5.1, 7.887, 12.912], [2.894, 9.493, 17.364], [6.645, 2.409, 20.647], [10.347, 2.94, 18.578], [1.39, 2.356, 22.59], [6.584, 3.884, 16.576], [3.146, 3.652, 22.229], [1.384, 7.085, 18.81], [6.647, 3.659, 22.234], [3.251, 4.185, 16.916], [4.9, 10.05, 22.65], [3.145, 2.909, 18.484], [10.144, 7.652, 20.632], [1.446, 0.433, 16.938], [1.484, 3.896, 18.974], [0.032, 9.558, 17.626], [7.32, 3.15, 14.655], [8.711, 0.135, 17.395], [6.65, 10.379, 20.836], [8.403, 10.057, 22.648], [4.839, 5.24, 17.056], [3.15, 5.123, 20.838], [1.427, 1.344, 18.897], [6.64, 2.564, 18.492], [10.146, 10.378, 20.826], [2.412, 8.432, 14.083], [3.145, 2.402, 20.642], [8.348, 3.768, 18.586], [4.9, 0.993, 21.128], [10.15, 8.906, 22.216], [1.398, 0.99, 21.115], [10.139, 2.406, 20.636], [10.144, 1.61, 17.001], [0.472, 3.743, 14.472], [8.407, 6.448, 19.029], [8.398, 2.364, 22.599], [4.9, 6.241, 21.126], [9.217, 7.137, 16.751], [3.151, 8.904, 22.22], [6.66, 7.657, 20.641], [3.153, 7.65, 20.637], [3.152, 10.375, 20.829], [4.894, 4.802, 22.658], [8.33, 9.858, 15.658], [4.927, 1.259, 18.968], [1.399, 7.609, 22.585], [8.616, 4.707, 15.242], [3.237, 7.834, 18.478], [8.215, 5.262, 17.241], [8.41, 7.613, 22.598], [6.649, 5.13, 20.844], [8.314, 1.279, 19.037], [8.398, 0.997, 21.121], [1.399, 6.236, 21.119], [4.057, 7.908, 14.941], [4.893, 2.359, 22.603], [6.61, 6.522, 17.066], [4.905, 7.61, 22.596], [8.399, 4.807, 22.654], [10.149, 5.124, 20.834], [6.646, 1.12, 16.961], [6.655, 8.907, 22.226], [10.145, 3.653, 22.225], [1.401, 10.05, 22.64], [10.246, 8.846, 13.83], [3.266, 1.483, 16.919], [1.344, 0.108, 15.004], [3.628, 6.986, 16.701], [8.194, 9.028, 18.569], [5.065, 6.15, 14.831], [6.975, 9.622, 14.522], [6.646, 7.755, 18.613], [4.826, 6.485, 18.955], [9.448, 7.697, 14.946], [6.472, 6.319, 13.383]]}, "structure_after_r2SCAN": {"cell_angstrom": [10.5, 10.5, 28.0], "elements": "Si O Si O O O O O O Si O O O O Si Si O Si O Si O O O O Si O Si Si O O Si O O Si Si Si O O O Si O Si O O O Si Si Si Si O O O O O O O O O O O Si Si O O Si O O Si O O O O O O O Hf Hf O O Hf O O O Hf O O Hf O Hf O O Hf O Hf O O Hf Hf O O Hf O O Hf O O O O Hf Hf Hf O O O O O Hf O Hf O O O O O O O O Hf Hf O O O Hf Hf Hf O O O O O O Hf Hf O O O O O O O Ga Sn O Ga Sn", "tags": "00010100001101010001111001111001111101100101001000011001000111011110001111212111112121212121211111221211212122221112212222211211122122121222122211111111111", "positions_angstrom": [[9.522, 5.212, 6.564], [1.116, 10.161, 7.775], [8.882, 2.516, 6.558], [1.46, 10.459, 12.244], [2.77, 6.05, 5.732], [8.955, 2.962, 13.91], [8.828, 3.955, 5.781], [6.67, 3.954, 9.131], [2.35, 8.626, 5.85], [1.227, 9.735, 6.185], [10.616, 5.405, 16.856], [7.624, 6.463, 11.733], [7.623, 1.512, 6.291], [4.464, 8.237, 10.269], [9.323, 7.994, 6.504], [3.377, 4.448, 9.303], [2.025, 3.406, 5.47], [4.542, 7.228, 9.015], [2.175, 1.933, 7.52], [2.698, 0.464, 11.349], [8.412, 0.727, 10.871], [0.818, 1.9, 9.676], [2.745, 2.072, 11.51], [5.944, 7.46, 8.196], [6.15, 8.318, 6.816], [6.289, 9.978, 11.006], [10.568, 5.488, 15.226], [9.662, 8.02, 9.578], [2.687, 0.186, 9.737], [8.635, 5.38, 7.932], [1.447, 2.0, 6.063], [8.12, 8.496, 9.886], [6.193, 2.134, 11.034], [9.016, 5.75, 11.315], [10.194, 3.743, 13.226], [1.477, 2.85, 10.844], [1.71, 0.561, 5.342], [4.267, 3.138, 9.561], [6.501, 4.742, 13.72], [3.375, 7.465, 6.3], [9.518, 6.581, 5.722], [6.968, 0.836, 11.609], [7.717, 8.217, 6.396], [4.252, 5.767, 9.663], [3.365, 7.484, 7.926], [2.111, 4.739, 6.446], [1.356, 10.195, 13.855], [8.258, 4.146, 8.907], [6.875, 0.624, 7.457], [3.033, 4.495, 7.741], [9.944, 7.774, 8.01], [6.991, 0.79, 13.202], [0.406, 2.984, 12.026], [5.924, 9.937, 6.909], [8.842, 2.826, 8.156], [10.213, 9.556, 9.886], [4.935, 7.755, 5.845], [0.576, 4.932, 6.944], [10.242, 9.147, 5.816], [10.018, 6.789, 10.541], [8.64, 10.066, 9.777], [5.79, 2.674, 9.559], [5.98, 1.523, 8.449], [0.413, 6.867, 14.518], [5.028, 9.119, 11.465], [8.874, 4.445, 10.355], [7.879, 8.278, 14.165], [1.67, 0.915, 8.673], [10.326, 1.927, 6.186], [8.086, 10.448, 8.302], [2.036, 4.25, 10.218], [3.98, 10.223, 11.992], [5.308, 4.859, 18.655], [9.717, 5.178, 12.631], [1.719, 5.854, 22.498], [5.056, 1.142, 17.014], [8.724, 7.299, 20.968], [5.412, 10.189, 15.305], [5.496, 10.079, 18.235], [10.375, 8.781, 18.312], [5.326, 8.233, 12.825], [3.204, 10.567, 17.328], [6.967, 3.464, 20.492], [10.689, 3.927, 18.414], [1.712, 3.411, 22.436], [6.887, 4.989, 16.669], [3.467, 4.707, 22.075], [1.74, 8.099, 18.707], [6.969, 4.714, 22.079], [3.594, 5.168, 16.795], [5.222, 11.105, 22.495], [3.454, 3.904, 18.323], [10.466, 8.706, 20.477], [1.756, 1.436, 16.735], [1.801, 4.906, 18.826], [0.371, 10.521, 17.432], [7.519, 3.788, 14.989], [9.062, 1.048, 17.268], [6.972, 11.434, 20.682], [8.724, 11.111, 22.493], [5.149, 6.267, 17.022], [3.472, 6.178, 20.683], [1.74, 2.362, 18.72], [6.913, 3.62, 18.364], [10.468, 11.433, 20.671], [2.475, 9.057, 14.234], [3.466, 3.456, 20.487], [8.702, 4.756, 18.521], [5.222, 2.048, 20.973], [10.472, 9.96, 22.061], [1.719, 2.045, 20.96], [10.46, 3.46, 20.481], [10.446, 2.552, 16.839], [0.688, 4.205, 14.458], [8.765, 7.455, 18.891], [8.72, 3.418, 22.444], [5.222, 7.296, 20.972], [9.687, 7.966, 16.612], [3.473, 9.959, 22.065], [6.982, 8.712, 20.486], [3.475, 8.705, 20.482], [3.474, 11.43, 20.674], [5.216, 5.857, 22.503], [8.189, 10.605, 15.866], [5.27, 2.25, 18.745], [1.721, 8.663, 22.43], [8.854, 5.397, 15.197], [3.577, 8.891, 18.36], [8.566, 6.235, 17.167], [8.731, 8.668, 22.443], [6.971, 6.184, 20.689], [8.513, 2.227, 18.817], [8.72, 2.052, 20.966], [1.721, 7.291, 20.964], [4.273, 8.616, 14.778], [5.214, 3.414, 22.449], [6.982, 7.557, 16.962], [5.227, 8.664, 22.441], [8.721, 5.862, 22.5], [10.47, 6.178, 20.679], [6.828, 2.402, 16.539], [6.977, 9.961, 22.071], [10.467, 4.708, 22.071], [1.722, 11.105, 22.486], [10.337, 9.755, 14.113], [3.561, 2.482, 16.707], [1.689, 0.974, 14.821], [3.89, 7.963, 16.629], [8.623, 10.007, 18.548], [5.333, 6.852, 14.928], [7.185, 10.057, 14.516], [7.012, 8.824, 18.458], [5.17, 7.559, 18.836], [9.724, 8.224, 14.762], [6.689, 6.731, 13.442]]}, "run_times": ["melt and quench of 2 cells with the learned potential PET-MAD, 64 runs (155 atoms): 1,915 to 4,981 s each on 4 vCPUs (AMD EPYC, Intel Xeon).", "r²SCAN relaxation, 128 runs (155 atoms): 108 to 999 s each on 16 vCPUs (AMD EPYC, Intel Xeon).", "HSE06 single point, 4 runs (155 atoms): 549 to 798 s each on 16 vCPUs (AMD EPYC, Intel Xeon)."]}